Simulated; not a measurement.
{"material": "amorphous SiO₂/largely crystalline HfO₂ with an oxide layer of 75% Ge and 25% Sr", "family": "dipole layers between amorphous silica and largely crystalline hafnia", "design": {"dopant": "Ge", "codopant": "Sr", "share": 25}, "added_cations_1e14_per_cm2": {"Ge": 5.44, "Sr": 1.81}, "method": "Learned potentials made this structure. NEP89 quenched the two films, and PET-MAD relaxed them, and then, with every mass set to 25 u, melted the middle of the stack at 5000 K, held it at 3200 K for 4.5 ps, cooled it to 1400 K in 9 ps and then to 100 K, and relaxed it. r²SCAN at 500 eV (PAW, Γ point, dipole correction) then relaxed it for up to 12 steps, towards 0.12 eV/Å. Atoms tagged 0 stayed where the potentials put them, and those tagged 2 moved as one body. The undoped stacks' and crystalline oxides' values were calculated beforehand in the DFT code, with the same PAW files. A threshold shift is the vacuum step of a blank, which is the same stack with a layer of HfO₂, less this stack's.", "check_against_measurements": "This method missed its check: for six elements, differences between mean shifts were 0.32 V off, where 0.25 was allowed and predicting no change gives 0.44. That supports a large change's direction, and not its size. The other quantities are unchecked. No measured shift was compared for Ge. Measured with Sr alone, in other stacks: the most negative of five caps of unknown dose (Kirsch et al., Applied Physics Letters, 2008), whose shifts were 0.25 to 0.6 V in size (Sivasubramani et al., VLSI Symposium 2007).", "limits": "There is no silicon channel, gate metal or fixed charge, and the layer was put at the interface by hand. The potentials have no explicit long-range electrostatics. PET-MAD's energies favour large dipoles more than r²SCAN's do, so it probably exaggerates differences between layers. The slab's free faces can set its gap. The melt's height is fixed by an assumed volume for each oxide, which the added thickness mostly repeats.", "note": "This is one small glass. Its step scatters from glass to glass by 0.6 to 1.2 V, depending on the layer, so only the mean of many is a prediction. A state's shares are as the DFT code divides it among the atoms, and another division would give other shares.", "zero_of_the_shifts": "The blank only adds HfO₂ to HfO₂, which should shift nothing, yet its vacuum step lies 0.26 ± 0.05 V from that of the stack with no layer, for an unknown cause. So the zero of these shifts is unsure by about that much, and those from the blank were mostly more negative than the measured ones.", "threshold_shift_of_all_cells_V": {"mean": -0.5, "standard_error": 0.07, "cells": 128, "mean_from_the_stack_with_no_layer": -0.235}, "r2SCAN": {"vacuum_step_hafnia_less_silica_eV": 0.268, "slab_gap_eV": 3.383, "highest_filled_state_shares": {"Si": 0.0, "O": 0.96, "Hf": 0.04, "Ge": 0.0, "Sr": 0.0}, "lowest_empty_state_shares": {"Si": 0.06, "O": 0.62, "Hf": 0.06, "Ge": 0.24, "Sr": 0.02}, "threshold_shift_V": -2.134, "largest_force_left_eV_per_angstrom": 0.05, "dopants": {"Ge": {"effective_coordination_number": 3.93, "oxygen_bond_angstrom": 1.752, "share_of_its_oxygens_on_Si": 0.16, "share_of_its_oxygens_on_Hf": 0.58}, "Sr": {"effective_coordination_number": 5.33, "oxygen_bond_angstrom": 2.509, "share_of_its_oxygens_on_Si": 0.0, "share_of_its_oxygens_on_Hf": 0.83}}, "Si_O_Si_bridges": 46, "oxygens_on_one_Si": 4, "O_O_bonds": 0}, "structure_from_the_learned_potentials": {"cell_angstrom": [10.5, 10.5, 29.0], "elements": "Si O O O O Si O Si O O O O O O O O Si O O O O Si Si O Si Si Si Si O O O O O O O O O Si O O O Si Si O O O Si O Si Si Si Si O O Si O O O O O O O Si Si O O Si Si O Si O O O O O O O Hf O O O O O O Hf Hf Hf Hf Hf Hf Hf O O Hf Hf Hf Hf Hf Hf Hf Hf Hf Hf O O O O O Hf O O O Hf O O Hf O O O O O O O O O O O O O Hf O O Hf O O O O O Hf O O O O O Ge O O Sr Ge O O Ge O Ge O O O Sr O Ge O O Ge O O O", "tags": "0000011001100101111111111000100010000001101111100111010010010100111111102211121211121211122221211111122122122111212211122212221222112222111221121111111111111111111111", "positions_angstrom": [[9.438, 1.567, 7.24], [3.667, 6.087, 7.4], [10.252, 8.343, 5.62], [7.912, 2.169, 7.393], [0.241, 3.894, 8.522], [0.656, 7.858, 11.946], [7.459, 2.538, 12.239], [0.986, 3.529, 7.148], [6.335, 0.138, 7.155], [6.523, 4.881, 11.509], [6.091, 9.39, 9.348], [3.45, 8.221, 8.923], [4.907, 9.695, 5.263], [1.466, 2.166, 10.678], [9.073, 8.654, 8.119], [1.053, 3.867, 12.775], [0.018, 5.027, 12.323], [6.342, 0.153, 13.251], [0.315, 5.15, 10.738], [4.068, 9.102, 13.242], [2.27, 7.814, 11.832], [6.35, 8.023, 10.193], [7.53, 0.94, 12.406], [0.202, 6.559, 12.826], [9.854, 4.802, 9.497], [6.342, 1.71, 7.51], [2.511, 9.424, 8.333], [1.383, 8.343, 5.823], [0.24, 9.136, 12.915], [2.467, 2.821, 7.271], [5.47, 8.047, 7.203], [5.261, 2.635, 6.694], [7.428, 0.407, 10.881], [9.355, 0.16, 6.46], [1.267, 4.969, 6.474], [10.402, 2.577, 6.384], [9.43, 6.233, 8.86], [3.481, 10.419, 5.675], [10.253, 1.352, 8.634], [1.833, 10.367, 9.432], [5.509, 6.822, 9.458], [2.72, 5.62, 6.153], [5.271, 9.725, 12.387], [8.562, 3.96, 10.09], [5.88, 1.64, 9.088], [4.276, 6.36, 12.75], [1.662, 2.456, 12.279], [7.583, 8.795, 5.875], [6.082, 9.27, 6.34], [6.028, 0.35, 10.042], [3.325, 7.653, 13.071], [9.266, 7.719, 9.424], [2.229, 6.995, 5.39], [10.227, 0.264, 10.923], [9.071, 9.065, 6.531], [2.196, 9.582, 5.105], [0.912, 1.231, 13.064], [1.453, 8.596, 7.429], [3.56, 4.339, 5.487], [7.916, 7.71, 10.296], [3.37, 10.364, 7.315], [10.483, 8.031, 10.476], [4.518, 7.212, 8.212], [3.714, 2.834, 6.174], [8.888, 0.478, 13.154], [8.998, 4.564, 12.587], [10.333, 0.158, 12.515], [7.871, 3.967, 11.579], [3.213, 2.511, 12.757], [0.717, 0.956, 9.854], [4.836, 0.236, 11.167], [3.457, 1.497, 5.244], [0.259, 9.842, 21.869], [3.763, 2.068, 22.077], [8.496, 0.66, 19.358], [5.906, 5.834, 18.822], [5.791, 3.293, 20.279], [7.262, 0.596, 23.458], [3.975, 3.243, 18.163], [7.258, 9.842, 21.87], [5.933, 8.386, 11.722], [8.877, 5.882, 18.989], [10.433, 4.352, 17.669], [5.51, 7.002, 23.889], [7.25, 9.664, 19.811], [3.761, 0.594, 23.456], [7.243, 4.618, 19.745], [8.66, 1.807, 17.604], [1.791, 7.69, 18.507], [2.01, 8.433, 22.353], [9.01, 3.186, 22.373], [9.008, 4.56, 23.842], [2.011, 1.746, 23.893], [6.997, 9.895, 16.256], [5.51, 8.432, 22.353], [2.19, 2.188, 18.418], [5.502, 2.1, 18.683], [2.118, 5.97, 15.699], [0.189, 4.548, 19.829], [5.236, 7.519, 18.116], [3.693, 9.982, 19.777], [7.259, 5.852, 23.468], [3.759, 5.853, 23.467], [5.468, 8.451, 20.11], [9.009, 7.001, 23.888], [5.508, 9.807, 23.82], [2.031, 0.647, 19.801], [2.008, 4.56, 23.842], [5.511, 3.184, 22.374], [2.183, 10.287, 15.741], [8.833, 0.164, 16.491], [1.751, 3.358, 20.013], [0.26, 5.852, 23.466], [5.066, 9.777, 15.852], [3.758, 4.592, 21.888], [0.261, 0.596, 23.456], [0.095, 1.608, 18.418], [5.525, 0.506, 19.883], [0.516, 4.888, 15.138], [0.259, 4.594, 21.887], [5.51, 4.561, 23.842], [7.26, 4.594, 21.887], [3.787, 0.791, 17.904], [0.26, 2.071, 22.078], [9.013, 9.805, 23.821], [2.009, 7.002, 23.887], [2.485, 7.391, 14.422], [3.76, 7.316, 22.071], [0.259, 7.315, 22.07], [9.01, 8.431, 22.353], [9.02, 8.824, 20.252], [8.968, 3.527, 20.265], [2.012, 3.185, 22.373], [9.011, 1.744, 23.895], [7.26, 7.315, 22.07], [7.262, 2.07, 22.079], [5.778, 6.923, 16.198], [1.077, 6.225, 19.515], [0.009, 10.376, 19.686], [5.513, 1.745, 23.895], [2.011, 9.807, 23.822], [2.133, 8.609, 20.278], [7.195, 3.363, 18.118], [3.755, 9.841, 21.868], [0.272, 3.454, 16.068], [0.442, 6.955, 16.834], [5.462, 3.919, 13.89], [5.357, 4.536, 16.656], [9.583, 5.931, 17.393], [9.271, 2.689, 15.869], [8.309, 5.765, 16.206], [3.719, 0.336, 16.114], [1.726, 2.638, 16.473], [7.302, 6.917, 15.328], [6.88, 8.79, 17.923], [0.475, 9.202, 18.207], [3.165, 6.426, 17.335], [0.108, 9.306, 15.7], [3.299, 4.508, 15.096], [5.717, 5.407, 12.971], [4.363, 1.862, 15.342], [8.054, 8.457, 15.202], [3.908, 3.111, 14.241], [6.983, 6.299, 13.745], [3.607, 8.702, 18.228], [6.634, 1.131, 17.257]]}, "structure_after_r2SCAN": {"cell_angstrom": [10.5, 10.5, 29.0], "elements": "Si O O O O Si O Si O O O O O O O O Si O O O O Si Si O Si Si Si Si O O O O O O O O O Si O O O Si Si O O O Si O Si Si Si Si O O Si O O O O O O O Si Si O O Si Si O Si O O O O O O O Hf O O O O O O Hf Hf Hf Hf Hf Hf Hf O O Hf Hf Hf Hf Hf Hf Hf Hf Hf Hf O O O O O Hf O O O Hf O O Hf O O O O O O O O O O O O O Hf O O Hf O O O O O Hf O O O O O Ge O O Sr Ge O O Ge O Ge O O O Sr O Ge O O Ge O O O", "tags": "0000011001100101111111111000100010000001101111100111010010010100111111102211121211121211122221211111122122122111212211122212221222112222111221121111111111111111111111", "positions_angstrom": [[9.438, 1.567, 7.24], [3.667, 6.087, 7.4], [10.252, 8.343, 5.62], [7.912, 2.169, 7.393], [0.241, 3.894, 8.522], [0.56, 7.874, 12.001], [7.312, 2.619, 12.222], [0.986, 3.529, 7.148], [6.335, 0.138, 7.155], [6.439, 5.014, 11.634], [6.092, 9.404, 9.351], [3.45, 8.221, 8.923], [4.907, 9.695, 5.263], [1.433, 2.144, 10.741], [9.073, 8.654, 8.119], [0.898, 3.811, 12.845], [-0.068, 5.011, 12.364], [6.244, 0.222, 13.226], [0.258, 5.091, 10.776], [4.015, 9.152, 13.277], [2.172, 7.913, 11.91], [6.32, 8.038, 10.211], [7.43, 1.025, 12.41], [0.153, 6.542, 12.842], [9.819, 4.791, 9.511], [6.342, 1.71, 7.51], [2.511, 9.424, 8.333], [1.383, 8.343, 5.823], [0.035, 9.124, 12.942], [2.467, 2.821, 7.271], [5.47, 8.047, 7.203], [5.261, 2.635, 6.694], [7.372, 0.471, 10.887], [9.355, 0.16, 6.46], [1.267, 4.969, 6.474], [10.402, 2.577, 6.384], [9.43, 6.233, 8.86], [3.481, 10.419, 5.675], [10.253, 1.352, 8.634], [1.815, 10.368, 9.423], [5.5, 6.828, 9.459], [2.72, 5.62, 6.153], [5.197, 9.756, 12.39], [8.468, 4.034, 10.111], [5.846, 1.643, 9.069], [4.159, 6.437, 12.816], [1.588, 2.434, 12.359], [7.583, 8.795, 5.875], [6.082, 9.27, 6.34], [5.985, 0.363, 10.043], [3.215, 7.728, 13.161], [9.242, 7.714, 9.434], [2.229, 6.995, 5.39], [10.183, 0.252, 10.924], [9.071, 9.065, 6.531], [2.196, 9.582, 5.105], [0.858, 1.171, 13.09], [1.453, 8.596, 7.429], [3.56, 4.339, 5.487], [7.884, 7.709, 10.295], [3.37, 10.364, 7.315], [10.439, 8.015, 10.5], [4.518, 7.212, 8.212], [3.714, 2.834, 6.174], [8.806, 0.598, 13.142], [8.894, 4.616, 12.615], [10.231, 0.162, 12.526], [7.757, 4.057, 11.608], [3.11, 2.56, 12.9], [0.697, 0.948, 9.882], [4.767, 0.232, 11.131], [3.457, 1.497, 5.244], [-0.037, 10.018, 22.102], [3.467, 2.244, 22.31], [8.279, 0.846, 19.643], [5.606, 5.984, 19.069], [5.51, 3.46, 20.509], [6.966, 0.771, 23.69], [3.674, 3.389, 18.424], [6.962, 10.017, 22.103], [5.881, 8.418, 11.726], [8.601, 6.031, 19.175], [10.233, 4.539, 17.865], [5.214, 7.178, 24.121], [6.987, 9.886, 20.054], [3.465, 0.77, 23.689], [6.958, 4.768, 19.976], [8.391, 1.982, 17.865], [1.536, 7.83, 18.682], [1.714, 8.609, 22.586], [8.714, 3.362, 22.606], [8.712, 4.736, 24.075], [1.715, 1.921, 24.126], [6.783, 10.025, 16.525], [5.214, 8.608, 22.586], [1.896, 2.346, 18.644], [5.216, 2.259, 18.934], [1.867, 6.122, 15.804], [-0.095, 4.736, 20.073], [5.046, 7.705, 18.392], [3.404, 10.124, 20.007], [6.963, 6.028, 23.7], [3.463, 6.028, 23.7], [5.212, 8.624, 20.343], [8.713, 7.177, 24.121], [5.212, 9.982, 24.053], [1.773, 0.823, 20.038], [1.712, 4.736, 24.075], [5.215, 3.36, 22.607], [2.007, 10.434, 15.828], [8.582, 0.362, 16.703], [1.439, 3.526, 20.228], [-0.036, 6.027, 23.699], [4.876, 9.988, 16.023], [3.462, 4.768, 22.121], [-0.035, 0.771, 23.689], [-0.167, 1.736, 18.623], [5.215, 0.674, 20.142], [0.311, 4.979, 15.249], [-0.037, 4.769, 22.119], [5.214, 4.736, 24.074], [6.964, 4.77, 22.12], [3.498, 0.924, 18.1], [-0.036, 2.246, 22.31], [8.717, 9.981, 24.054], [1.713, 7.177, 24.119], [2.363, 7.496, 14.503], [3.464, 7.492, 22.304], [-0.037, 7.491, 22.302], [8.714, 8.607, 22.586], [8.734, 8.991, 20.479], [8.683, 3.698, 20.474], [1.716, 3.36, 22.606], [8.715, 1.92, 24.128], [6.964, 7.491, 22.303], [6.966, 2.246, 22.311], [5.6, 7.095, 16.45], [0.796, 6.403, 19.707], [-0.236, 10.503, 19.919], [5.217, 1.921, 24.128], [1.715, 9.983, 24.054], [1.814, 8.786, 20.476], [6.877, 3.526, 18.333], [3.459, 10.016, 22.101], [0.019, 3.616, 16.273], [0.206, 7.119, 16.99], [5.304, 4.027, 14.008], [4.95, 4.745, 16.928], [9.357, 6.099, 17.602], [8.995, 2.879, 16.134], [8.142, 5.901, 16.364], [3.505, 0.519, 16.304], [1.467, 2.786, 16.683], [7.1, 7.053, 15.544], [6.682, 8.932, 18.192], [0.23, 9.362, 18.395], [2.871, 6.525, 17.458], [-0.125, 9.554, 15.923], [3.084, 4.673, 15.175], [5.61, 5.508, 13.11], [4.154, 2.082, 15.587], [7.836, 8.608, 15.432], [3.742, 3.256, 14.386], [6.802, 6.44, 13.945], [3.37, 8.808, 18.459], [6.405, 1.198, 17.622]]}, "run_times": ["melt and quench of 2 cells with the learned potential PET-MAD, 64 runs (166 atoms): 2,012 to 7,295 s each on 4 vCPUs (AMD EPYC, Intel Xeon).", "r²SCAN relaxation, 128 runs (166 atoms): 103 to 1,021 s each on 16 vCPUs (AMD EPYC, Intel Xeon).", "HSE06 single point, 4 runs (166 atoms): 735 to 802 s each on 16 vCPUs (AMD EPYC, Intel Xeon)."]}